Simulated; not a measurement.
{"formula": "K4BeP2", "space_group": "R-3m", "property": "band gap under pressure", "method": {"name": "r²SCAN+rVV10, from cells of slightly less and more volume with the shape and atoms relaxed, at 0 K", "program": "dft", "known_error": "In our tests of r²SCAN on nine mostly stiff crystals without moments, the gap's dE/d ln V was on average 1.0 eV from the measured one and its dE/dP 7 meV per GPa, though a soft crystal's error per GPa can be many times that."}, "notes": ["The remaining notes are on the crystal's structure and ground state.", "The gap in r²SCAN+rVV10 is typically 20 to 30% too narrow, by our tests."], "structure": {"cell": {"a": 5.529, "c": 25.056}, "sites": [["K", "6c", 0, 0, 0.2085], ["K", "6c", 0, 0, 0.3761], ["Be", "3a", 0, 0, 0], ["P", "6c", 0, 0, 0.0791]], "relaxed_in": "r²SCAN+rVV10", "starting_structure": "a measured one from the Crystallography Open Database"}, "values": {"gap_slope_with_pressure_meV_per_GPa": 151, "gap_slope_with_log_volume_eV": -3.02, "least_direct_gap_slope_with_log_volume_eV": -3.34, "hydrostatic_bulk_modulus_GPa": 19.9}, "ground_state": {"method": "r²SCAN+rVV10", "program": "dft", "energy_above_hull_meV_per_atom": 0, "band_gap_eV": 1.53, "magnetic_order": "none"}, "notes_on_the_results": {"notes": ["With 2% less and more volume (steps of 0.02 in ln V), and the shape and atoms relaxed, the pressure changes by +0.42 and −0.38 GPa, which is a bulk modulus of 19.9 GPa. Each 1% of volume changes a by 0.36% and c by 0.28%.", "The r²SCAN+rVV10 gap changes by +61 meV when squeezed and by −60 meV when stretched, so dE/d ln V is −3.02 eV and dE/dP is 151.3 meV per GPa.", "The least direct gap changes by +68 meV when squeezed and by −66 meV when stretched, so its dE/d ln V is −3.34 eV and its dE/dP is 167.6 meV per GPa."]}, "run_times": {"this_property": ["r²SCAN+rVV10 relaxation in a fixed cell, 5 runs (7 atoms, 196 k-points): from 7 s (3 steps) to 10 s (4 steps) on 16 vCPUs (AMD EPYC), summing to 41 s.", "r²SCAN+rVV10 single point with band energies, 3 runs (7 atoms, 49 k-points, bands at 27 k-points): 6 to 7 s each on 4 vCPUs (AMD EPYC), summing to 19 s.", "Together these used 12 vCPU-minutes."]}}